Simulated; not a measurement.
{"formula": "SrHfGe2O7", "space_group": "C2", "property": "surface energy and band edges", "of": {"face": "(1 1 1)", "terminations": ["O, with O at 0.45 Å and Sr at 0.55 Å beneath it as cut", "O, with Hf at 0.69 Å beneath it as cut"]}, "method": {"name": "r²SCAN on a slab", "program": "dft"}, "notes": ["The slab's two sides differ, so its energy and stress are their means, and any pair of numbers is in the order of the terminations.", "The slab is bare and stoichiometric. A learned potential (PET-OMat) chose its cut.", "The values leave out spin–orbit coupling.", "The remaining notes are on the crystal's structure and ground state.", "The gap in r²SCAN is typically 20 to 30% too narrow, by our tests."], "caution": "Some of these results are doubtful; see the notes after them.", "structure": {"cell": {"a": 7.2, "b": 8.835, "c": 4.846, "beta": 100.15}, "sites": [["Sr", "2a", 0, 0, 0], ["Hf", "2a", 0, 0.5949, 0], ["Ge", "4c", 0.2165, 0.2713, 0.4275], ["O", "2b", 0, 0.1935, 0.5], ["O", "4c", 0.1224, 0.7771, 0.2628], ["O", "4c", 0.1758, 0.439, 0.235], ["O", "4c", 0.2169, 0.6284, 0.7846]], "relaxed_in": "r²SCAN", "starting_structure": "a calculated one from the Open Quantum Materials Database", "slab": {"atoms": 66, "thickness_A": 20.3, "surface_cell": {"a": 5.7, "b": 7.88, "gamma": 85.6}}}, "values": {"mean_surface_energy_J_per_m2": null, "ionisation_energy_eV": null, "electron_affinity_eV": null}, "ground_state": {"method": "r²SCAN", "program": "dft", "energy_above_hull_meV_per_atom": 10, "magnetic_order": "none"}, "notes_on_the_results": {"notes": ["As cut, the slab has an electric field inside, from a polar cut or from charge that passes between its sides, and it wasn't relaxed. Another termination of this face needn't have one. Such a field tilts a slab's levels, and makes its energy depend on its thickness. So its figures are unreliable, and none is given as a value.", "The cut breaks 4.5 Ge–O (1.73 Å), 4.5 Sr–O (2.40 to 2.97 Å) and 2.2 Hf–O (2.07 Å) bonds per nm², for the two new faces together."], "on_the_method": {"known_error": "None applies, since it gives no value."}}, "run_times": {"this_property": ["The learned potential PET-OMat, first guess at the structure, which DFT may not use (11 atoms): 12 s on 4 vCPUs (AMD EPYC).", "The learned potential PET-OMat, screening and relaxations of candidate slabs, 5 runs (at most 128 atoms): from 2.1 min (1 face) to 17 min (12 faces) on 16 vCPUs (AMD EPYC), summing to 28 min.", "r²SCAN single point, 25 runs: from 14 s (33 atoms, 9 k-points, cell with vacuum) to 3.9 min (66 atoms, 70 k-points, cell with vacuum) on 16 vCPUs (AMD EPYC), summing to 31 min.", "r²SCAN single point, 7 runs: from 12 s (11 atoms, 90 k-points) to 33 s (22 atoms, 60 k-points) on 4 vCPUs (AMD EPYC), summing to 2.6 min.", "r²SCAN relaxation in a fixed cell, 7 runs (cell with vacuum): from 27 s (33 atoms, 9 k-points, 6 steps) to 66 s (55 atoms, 9 k-points, 8 steps) on 16 vCPUs (AMD EPYC), summing to 5.0 min.", "r²SCAN single point with band energies, 3 runs (55 atoms, cell with vacuum): from 65 s to 96 s (both of those: 20 k-points, bands at 29 k-points) on 16 vCPUs (AMD EPYC), summing to 3.8 min.", "r²SCAN single point with band energies, 2 runs (11 atoms, bands at 1 k-point): 10 s (36 k-points) and 12 s (54 k-points) on 4 vCPUs (AMD EPYC).", "HSE06 single point with band energies (11 atoms, 36 k-points, bands at 2 k-points): 12 s on 16 vCPUs (AMD EPYC).", "HSE06 single point, 3 runs (33 atoms, cell with vacuum): from 61 s (6 k-points) to 73 s (9 k-points) on 16 vCPUs (AMD EPYC), summing to 3.4 min.", "Together these used 19 vCPU-hours.", "These runs were for 8 cuts of its faces together."]}}